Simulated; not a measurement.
{"formula": "K2UBr5", "space_group": "Pnma", "property": "a calculation that gave no result", "of": {"calculation": "the electrons' response", "settings": {"functional": "hse06"}}, "method": {"name": "the electrons' response in HSE06, for the crystal as relaxed in r²SCAN+U (U = 1 eV on uranium)", "program": "dft"}, "notes": ["The remaining notes are on the crystal's structure and ground state.", "The ground state's moments on uranium are the spins alone, without the orbital moments that spin–orbit coupling brings. The real moments on uranium, and their order, may be quite different, or they may vanish.", "In our tests on UO₂, CeO₂ and CeF₃, the gap in r²SCAN+U was about 1 to 3 eV too narrow (against the measured gaps in Chen and Kaltsoyannis, J. Phys. Chem. C 126, 11426, 2022; Lukens et al., Chemical Science, 2023; and Itoh et al., Journal of Luminescence, 2009).", "With spin–orbit coupling a gap in r²SCAN+U is usually too narrow, so it needn't be nearer the real one than the gap without.", "r²SCAN+U can choose the wrong magnetic order, or give one to a crystal that really has none."], "caution": "The crystal's structure or ground state is in some doubt; see the notes after the results.", "structure": {"cell": {"a": 13.426, "b": 9.245, "c": 8.486}, "sites": [["K", "8d", 0.1715, 0.0042, 0.0525], ["U", "4c", 0.0044, 0.25, 0.5749], ["Br", "4c", 0.006, 0.25, 0.9315], ["Br", "4c", 0.182, 0.25, 0.3681], ["Br", "4c", 0.2908, 0.25, 0.8333], ["Br", "8d", 0.0802, 0.5441, 0.6685]], "relaxed_in": "r²SCAN+U (U = 1 eV on uranium)", "starting_structure": "a calculated one from the Materials Project"}, "ground_state": {"method": "r²SCAN+U", "program": "dft", "energy_above_hull_meV_per_atom": 0, "magnetic_order": "ferromagnetic", "kind_of_order_is_decided_in_this_method": false}, "notes_on_the_results": {"notes": ["The electrons, or their response, did not reach self-consistency.", "The remaining notes are on the crystal's structure and ground state.", "The magnetic order is undecided, since the lowest states are too close to rank with confidence.", "The ground state's band edges weren't searched for again with spin–orbit coupling, so its gap with that may be too wide."]}, "run_times": {"this_calculation": ["HSE06 single point (32 atoms, 8 k-points, spin-polarised): 35 min on 16 vCPUs (AMD EPYC).", "HSE06 DFPT permittivity and Born charges with their ground state, stopped by an error, 2 runs (32 atoms, 8 k-points, spin-polarised): 4.5 to 5.5 h each on 32 vCPUs (Intel Xeon).", "Together these used 329 vCPU-hours."]}}